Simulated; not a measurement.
{"formula": "Cr3Mn", "space_group": "P4/mmm", "property": "plasma frequency and Fermi velocity", "method": {"name": "r²SCAN", "program": "The DFT code and BoltzTraP2 26.3.1", "known_error": "In our tests on 28 metals, its plasma frequencies missed the measured ones by 13% in the median and were mostly too high, most of all in the magnets Fe and FeSn, at 1.7 and 2.6 times the measured."}, "notes": ["BoltzTraP2 interpolated the bands from 336 irreducible k-points. The sums over the Fermi surface are at 300 K, without spin–orbit coupling. The plasma frequency is Drude's, unscreened. All electrons are taken to have one mean free path λ, which isn't calculated. Correlations that make electrons heavier are left out.", "These are the figures of the magnetic order that is given, and can change much with that order.", "The remaining notes are on the crystal's structure and ground state.", "r²SCAN puts the magnetic metals Cr, Fe and Co too low in energy beside many of their compounds, so one that has been made can seem unstable, most of all where that element is among its competing phases.", "r²SCAN can give a metal moments that are too large, or that the real one lacks, and can choose the wrong order.", "r²SCAN's large moments on Cr made several metals' volumes over 5% too large in our tests."], "values": {"plasma_frequency_eV": 3.59, "rms_fermi_velocity_1e5_m_per_s": 3.75, "resistivity_times_mean_free_path_1e-16_ohm_m2": 15.3, "lowest_plasma_frequency_eV": 2.87, "highest_plasma_frequency_eV": 3.9, "resistivity_times_mean_free_path_along_best_axis_1e-16_ohm_m2": 13.3, "resistivity_times_mean_free_path_along_worst_axis_1e-16_ohm_m2": 22.1, "spin_polarisation_of_current_percent": 73}, "structure": {"cell": {"a": 4.253, "c": 2.985}, "sites": [["Cr", "1a", 0, 0, 0], ["Cr", "2e", 0, 0.5, 0.5], ["Mn", "1c", 0.5, 0.5, 0]], "relaxed_in": "r²SCAN", "starting_structure": "a calculated one from the Alexandria database"}, "ground_state": {"method": "r²SCAN", "program": "dft", "energy_above_hull_meV_per_atom": 29, "magnetic_order": "ferrimagnetic"}, "notes_on_the_results": {"notes": ["The plasma frequency is 3.90 eV in the ab plane and 2.87 along c, with a root mean square of 3.59.", "The resistivity times λ is 13.3 × 10⁻¹⁶ Ω m² in the ab plane and 22.1 along c, with a harmonic mean of 15.3.", "The mean plasma frequency is 3.34 eV for the majority spin and 1.32 eV for the minority spin, which add in squares. In these sums the two spins have 0.33 and 0.15 states per eV and atom, with root-mean-square velocities of 4.20 and 2.46 × 10⁵ m/s. With one relaxation time, the current's spin polarisation is 73%, in favour of the majority spin."]}, "run_times": {"this_property": ["r²SCAN single point with band energies, 3 runs (4 atoms, 3,872 k-points, spin-polarised): from 12 s (bands at 336 k-points) to 15 s (bands at 135 k-points) on 16 vCPUs (Intel Xeon), summing to 41 s.", "BoltzTraP2, band interpolation and Boltzmann transport, 2 runs (4 atoms, 12 bands): 7 s (135 irreducible k-points) and 7 s (336 irreducible k-points) on 4 vCPUs (AMD EPYC).", "Together these used 12 vCPU-minutes."]}}